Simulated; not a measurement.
{"formula": "GdCl3", "space_group": "P6_3/m", "property": "infrared spectrum", "method": {"name": "r²SCAN, from the harmonic vibrations at Γ and the Born charges, with those charges from Berry phases, and with the electronic permittivity in HSE06", "program": "dft", "known_error": "In our tests of r²SCAN on 200 measured infrared and Raman lines of 41 crystals, half of the frequencies were within 1.6% and nine in ten within 7%, soft ones worst, but no intensity was compared with a measurement; none of those tests was on a magnet."}, "notes": ["In our tests HSE06's electronic permittivity was 5% below the measured one in MnO, and 7 to 25% below PBEsol+U's in four oxides.", "Only a few kinds of bond are examined in naming a mode's motion, so it may also stretch others.", "The lines are at their harmonic, transverse frequencies. Stability away from Γ wasn't calculated. Intensities are areas, averaged over directions and for a mole of the formula as it's written. A relative one has the largest as 100, and is null where symmetry forbids the line. Brackets give the direction of the field that is absorbed. Only the main shares of the kinetic energy are given.", "The remaining notes are on the crystal's structure and ground state.", "The gap of a halide in r²SCAN is typically 25 to 35% too narrow, by our tests.", "r²SCAN can choose the wrong magnetic order, or give one to a crystal that really has none."], "caution": "Some of these results are doubtful; see the notes after them.", "structure": {"cell": {"a": 7.447, "c": 4.09}, "sites": [["Gd", "2c", "1/3", "2/3", 0.25], ["Cl", "6h", 0.392, 0.0893, 0.25]], "relaxed_in": "r²SCAN", "starting_structure": "a measured one from the Crystallography Open Database"}, "values": {"infrared_active_lines": 3, "strongest_line_cm-1": 143, "its_intensity_km_per_mol": 375, "total_intensity_km_per_mol": 734, "highest_polar_longitudinal_frequency_cm-1": 253, "lines": [{"frequency_cm-1": 81, "symmetry": "Bg", "relative_intensity": null, "raman_active": false, "kinetic_energy": "Gd 95%"}, {"frequency_cm-1": 90, "symmetry": "E2g", "relative_intensity": null, "raman_active": true, "kinetic_energy": "Gd 77%, Cl 23%"}, {"frequency_cm-1": 122, "symmetry": "Bu", "relative_intensity": null, "raman_active": false, "kinetic_energy": "Cl 100%"}, {"frequency_cm-1": 143, "symmetry": "E1u (⊥ c)", "relative_intensity": 100, "raman_active": false, "kinetic_energy": "Cl 65%, Gd 35%", "motion": "stretches Gd–Cl"}, {"frequency_cm-1": 151, "symmetry": "Au (∥ c)", "relative_intensity": 81, "raman_active": false, "kinetic_energy": "Cl 60%, Gd 40%", "motion": "stretches Gd–Cl"}, {"frequency_cm-1": 170, "symmetry": "E2u", "relative_intensity": null, "raman_active": false, "kinetic_energy": "Cl 100%"}, {"frequency_cm-1": 179, "symmetry": "Ag", "relative_intensity": null, "raman_active": true, "kinetic_energy": "Cl 100%"}, {"frequency_cm-1": 189, "symmetry": "E2g", "relative_intensity": null, "raman_active": true, "kinetic_energy": "Cl 78%, Gd 22%"}, {"frequency_cm-1": 196, "symmetry": "E1g", "relative_intensity": null, "raman_active": true, "kinetic_energy": "Cl 100%"}, {"frequency_cm-1": 210, "symmetry": "E1u (⊥ c)", "relative_intensity": 15, "raman_active": false, "kinetic_energy": "Cl 95%"}, {"frequency_cm-1": 224, "symmetry": "E2g", "relative_intensity": null, "raman_active": true, "kinetic_energy": "Cl 99%"}, {"frequency_cm-1": 228, "symmetry": "Ag", "relative_intensity": null, "raman_active": true, "kinetic_energy": "Cl 100%"}, {"frequency_cm-1": 228, "symmetry": "Bg", "relative_intensity": null, "raman_active": false, "kinetic_energy": "Cl 95%", "motion": "stretches Gd–Cl"}, {"frequency_cm-1": 267, "symmetry": "Bu", "relative_intensity": null, "raman_active": false, "kinetic_energy": "Cl 100%", "motion": "stretches Gd–Cl"}]}, "ground_state": {"method": "r²SCAN", "program": "dft", "energy_above_hull_meV_per_atom": 0, "magnetic_order": "ferromagnetic", "kind_of_order_is_decided_in_this_method": false}, "notes_on_the_results": {"notes": ["By symmetry, the optical modes are 2Ag + E1g + 3E2g, seen in Raman spectra alone; Au + 2E1u, seen in infrared spectra alone; and 2Bg + 2Bu + E2u, seen in neither.", "The second strongest line, at 151 cm⁻¹, is 81% as strong as the strongest, so a small error could make them change places.", "The Born charges, as means over directions and each element's atoms, are 3.84 for Gd and −1.28 for Cl. A line's dipole needn't follow from the mean Born charges, since their principal values run from −1.70 to −0.66 for Cl.", "The remaining notes are on the crystal's structure and ground state.", "The magnetic order is undecided, since the lowest states are too close to rank with confidence.", "The gap depends on the order: in r²SCAN and on the same k-points, another state, with opposed spins and no net moment, has a gap that is 0.06 eV wider."]}, "run_times": {"this_property": ["r²SCAN finite-difference Γ-point phonons with their ground state (8 atoms, 54 k-points, spin-polarised): 39 s on 16 vCPUs (AMD EPYC).", "r²SCAN single point with Berry-phase polarisation, 8 runs (8 atoms, 54 k-points, spin-polarised): 11 to 25 s each on 4 vCPUs (AMD EPYC), summing to 2.7 min.", "HSE06 single point (8 atoms, 16 k-points, spin-polarised): 12 s on 16 vCPUs (AMD EPYC).", "HSE06 DFPT permittivity and Born charges with their ground state (8 atoms, 16 k-points, further k-points of its own for the field's response, spin-polarised): 2.3 min on 16 vCPUs (AMD EPYC).", "Together these used 61 vCPU-minutes."]}}